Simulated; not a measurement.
{"formula": "MgTa3Ru4", "space_group": "Pmmm", "property": "Bader charges", "method": {"name": "r²SCAN, with Bader's analysis of the density", "program": "our DFT code", "known_error": "In our tests on over 100 crystals, our DFT code's and VASP's mean charges of an element differed by 0.01 e in the median, and by about 0.3 e at most, in perchlorates, where our DFT code's match a calculation with all the electrons."}, "notes": ["Sites are numbered by element in the order of the structure's list, and are given only where an element's atoms differ by 0.05 e or more.", "A Bader charge is not an oxidation state: in a salt it's usually smaller, and in an alloy it also counts how the atoms share the space.", "Our own script averages the atoms' charges, and gives any maximum of the density on a bond between two like atoms of a non-metal or metalloid to those atoms.", "Electrons between the atoms, as in an electride, count as an atom's unless the density has a maximum there.", "The values leave out spin–orbit coupling."], "caution": "The crystal's structure or ground state is in some doubt; see the notes after the results.", "structure": {"cell": {"a": 3.146, "b": 4.445, "c": 8.823}, "sites": [["Mg", "1a", 0, 0, 0], ["Ta", "1c", 0, 0, 0.5], ["Ta", "2r", 0, 0.5, 0.241], ["Ru", "1f", 0.5, 0.5, 0], ["Ru", "1h", 0.5, 0.5, 0.5], ["Ru", "2s", 0.5, 0, 0.2567]], "relaxed_in": "r²SCAN", "starting_structure": "a calculated one from the Alexandria database"}, "values": {"mean_charges_e": {"Mg": 1.59, "Ta": 1.24, "Ru": -1.33}, "charges_of_unlike_sites_e": {"Ta1": 1.31, "Ta2": 1.21, "Ru1": -1.51, "Ru2": -1.17, "Ru3": -1.32}, "mean_basin_volumes_Å3": {"Mg": 5.0, "Ta": 13.4, "Ru": 19.6}}, "ground_state": {"method": "r²SCAN", "program": "our DFT code", "energy_above_hull_meV_per_atom": 36, "magnetic_order": "ferromagnetic", "kind_of_order_is_decided_in_this_method": false}, "notes_on_the_results": {"notes": ["The remaining notes are on the crystal's structure and ground state.", "The crystal lies 36 meV per atom above another structure of this formula, one built by analogy with a form of MgRu₄Sn₃, in space group I4/mmm.", "The magnetic order is undecided, since the lowest states are too close to rank with confidence. DFT often gives a metal weak moments that the real one lacks, so this one's may not be real."]}, "run_times": {"this_property": ["Our DFT code, r²SCAN single point with Bader charges (8 atoms, 704 k-points, spin-polarised): 37 s on 16 vCPUs (AMD EPYC)."]}}